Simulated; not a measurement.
{"formula": "CePuO4", "space_group": "R-3m", "property": "refractive index and optical absorption", "method": {"name": "r²SCAN by independent particles, moved to HSE06's gap, without excitons, local fields, phonons or spin–orbit coupling", "program": "dft", "known_error": "In our test on PbTe, whose gap spin–orbit coupling nearly closes, this method falsely made it a solar cell of 28% efficiency."}, "notes": ["Spin–orbit coupling, which is left out, splits a partly filled f shell, and may change the gap and this spectrum markedly.", "The onsets share the error of HSE06's gap. We have no test on such magnets, and in our tests on four magnetic dioxides of actinides HSE06 missed the measured gap by 0.3 eV on average.", "Coordinates of k are in the reciprocal axes of the conventional cell.", "The remaining notes are on the crystal's structure and ground state.", "A partly filled 5f shell has several states in r²SCAN, and a calculation can end in one that is up to 0.1 eV per atom above the lowest, with another gap and another ranking of the magnetic orders.", "r²SCAN puts the filled 5f levels of plutonium too high and the empty ones too low, so the real gap may be much wider than r²SCAN's, as it was by 1.5 to 2 eV in our tests of three dioxides.", "With spin–orbit coupling a gap in r²SCAN is usually too narrow, so it needn't be nearer the real one than the gap without.", "r²SCAN can choose the wrong magnetic order, or give one to a crystal that really has none."], "caution": "Some of these results are doubtful; see the notes after them.", "structure": {"cell": {"a": 3.823, "c": 18.845}, "sites": [["Ce", "3a", 0, 0, 0], ["Pu", "3b", 0, 0, 0.5], ["O", "6c", 0, 0, 0.1268], ["O", "6c", 0, 0, 0.3755]], "relaxed_in": "r²SCAN", "starting_structure": "a calculated one from the Alexandria database"}, "values": {"refractive_index_at_long_wavelengths": 2.39, "electronic_permittivity": 5.72, "refractive_index_at_589_nm": 2.55, "refractive_index_at_589_nm_by_polarisation": {"across c": 2.54, "along c": 2.58}, "birefringence_at_long_wavelengths": 0.005, "birefringence_at_589_nm": 0.039, "abbe_number": null, "onset_of_direct_absorption_at_1_per_μm_eV": 2.94, "onset_above_band_gap_eV": 0.41, "onset_of_direct_absorption_at_10_per_μm_eV": 2.99, "direct_absorption_at_589_nm_per_μm": 0, "efficiency_of_an_ideal_solar_cell_0.5_μm_thick_by_direct_absorption_percent": 4.6}, "ground_state": {"method": "r²SCAN", "program": "dft", "energy_above_hull_meV_per_atom": 0, "magnetic_order": "ferromagnetic", "kind_of_order_is_decided_in_this_method": false}, "notes_on_the_results": {"notes": ["Spin–orbit coupling takes much of r²SCAN's gap, so this spectrum, which lacks it, may be far from the real one.", "Every transition is moved up by 1.83 eV, which makes the least direct gap 2.88 eV, as in HSE06. The band gap in HSE06 is 2.52 eV, and without phonons nothing is absorbed between the two.", "The transition across r²SCAN's least direct gap, at the zone-boundary point k = (0, 0.5, 1), is forbidden or nearly so: its Kane energy 2|p|²/m is under 0.01 eV. No transition at that point up to 3.0 eV higher has a mean Kane energy of 1 eV.", "The polarisations' onsets lie close together: their spread, from where one reaches 1 per μm to where all do, is 0.01 eV.", "Up to 10 eV, the mean ε₂, smoothed by 0.1 eV, has peaks of 4.5 at 3.2 eV, 5.9 at 4.9 eV and 5.0 at 7.0 eV.", "The mean index rises by 0.1860 from 656 to 486 nm, for an Abbe number of 8.3, which doesn't count, since with phonons the crystal would absorb some of that light across its indirect gap.", "Sunlight (AM1.5G) offers 5.9 mA/cm² above the band gap of 2.52 eV, of which a film 500 nm thick on a mirror, with no reflection at its front, absorbs 2.3 by direct transitions. With only the radiative loss of a perfect absorber with that gap, a film's efficiency would be 4.6%. With so indirect a gap a real film also absorbs with a phonon's help, as silicon does, and could be far more efficient. That is as uncertain as the absorption near the edge.", "The shift exceeds the gap that it corrects, so the strength of the absorption near the edge is uncertain. Where that absorption is strong, the index is uncertain too, even at long wavelengths. In a magnet one shift for all transitions is crude, and those within an ion's own shell, which colour many such crystals, are missing. With Pu, spin–orbit coupling could lower the edge by anything from almost nothing to about 1.2 eV, and no value from this spectrum is corrected for that. If p, d or f levels of Pu form a band edge, spin–orbit coupling mixes them, which can brighten a weak or forbidden transition, though not one that parity forbids. r²SCAN misplaces the f levels of Ce and Pu, so the transitions from or to them are unreliable.", "The remaining notes are on the crystal's structure and ground state.", "The ground state's moments on plutonium are the spins alone, without the orbital moments that spin–orbit coupling brings. The real moments on plutonium, and their order, may be quite different, or they may vanish.", "The magnetic order is undecided, since the states that were compared may fill their orbitals differently."]}, "run_times": {"this_property": ["HSE06 single point with band energies, 2 runs (6 atoms, 108 k-points, bands at 4 k-points, spin-polarised): 63 to 92 s each on 16 vCPUs (Intel Xeon).", "PBEsol+U single point, 4 runs (6 atoms, 32 k-points, spin-polarised): 3 to 20 s each on 4 vCPUs (AMD EPYC), summing to 32 s.", "PBEsol+U search for the lowest filling of the orbitals (6 atoms, 32 k-points, spin-polarised, light settings): 16 s on 4 vCPUs (Intel Xeon).", "r²SCAN single point with independent-particle optics, 2 runs (6 atoms, 500 k-points, spin-polarised): 27 s (1 k-point for the optics, 33 empty bands) and 8.9 min (43 empty bands, k·p interpolation between the k-points) on 4 vCPUs (AMD EPYC).", "Together these used 82 vCPU-minutes."]}}